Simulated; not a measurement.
{"formula": "KCd(OCN)3", "space_group": "Pnma", "property": "spin–orbit splittings at the band edges", "method": {"name": "r²SCAN with spin–orbit coupling", "program": "dft", "known_error": "In our tests on 11 semiconductors with no atom heavier than tellurium, r²SCAN's split-off energies were typically 5% under the measured ones (in Carrier and Wei, arXiv:cond-mat/0403409), while its gaps are usually too narrow, and its spin splittings have had only one test against measurement (Sakano et al., arXiv:1205.3005)."}, "notes": ["The bands, and so the gap, were made self-consistent with spin–orbit coupling, with no atom moved.", "The crystal has an inversion, which with time reversal keeps every level twofold, so no band's spins are split.", "Coordinates of k are in the reciprocal axes of the conventional cell.", "The remaining notes are on the crystal's structure and ground state.", "The gap in r²SCAN is typically 20 to 30% too narrow, by our tests."], "structure": {"cell": {"a": 10.065, "b": 3.68, "c": 18.256}, "sites": [["K", "4c", 0.0732, 0.25, 0.163], ["Cd", "4c", 0.1371, 0.25, 0.5442], ["C", "4c", 0.0794, 0.25, 0.3739], ["C", "4c", 0.1351, 0.25, 0.9717], ["C", "4c", 0.1491, 0.25, 0.7156], ["O", "4c", 0.0377, 0.25, 0.9346], ["O", "4c", 0.0884, 0.25, 0.7719], ["O", "4c", 0.1341, 0.25, 0.3166], ["N", "4c", 0.022, 0.25, 0.432], ["N", "4c", 0.2122, 0.25, 0.6602], ["N", "4c", 0.2323, 0.25, 0.0095]], "relaxed_in": "r²SCAN", "starting_structure": "a calculated one from the Materials Project"}, "values": {"r²SCAN_gap_without_the_coupling_eV": 4.75, "r²SCAN_gap_with_the_coupling_eV": 4.75, "valence_top_at": "near k = (0, 0.25, 0)", "conduction_bottom_at": "Γ", "valence_spin_splitting_meV": 0, "valence_spin_splitting_coefficient_α_eV_Å": 0, "conduction_spin_splitting_meV": 0, "conduction_spin_splitting_coefficient_α_eV_Å": 0}, "ground_state": {"method": "r²SCAN", "program": "dft", "energy_above_hull_meV_per_atom": 63, "magnetic_order": "none"}, "notes_on_the_results": {"notes": ["Without the coupling, neither edge is a threefold level that lies clear of the other bands, so no split-off energy is given."]}, "run_times": {"this_property": ["r²SCAN+SOC single point with band energies (44 atoms, 16 k-points, with a search for the band edges over many further k-points): 37 s on 16 vCPUs (AMD EPYC)."]}}